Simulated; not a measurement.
{"formula": "CdBeSe2", "space_group": "Cm", "property": "spin–orbit splittings at the band edges", "method": {"name": "r²SCAN with spin–orbit coupling", "program": "dft", "known_error": "In our tests on 11 semiconductors with no atom heavier than tellurium, r²SCAN's split-off energies were typically 5% under the measured ones (in Carrier and Wei, arXiv:cond-mat/0403409), while its gaps are usually too narrow, and its spin splittings have had only one test against measurement (Sakano et al., arXiv:1205.3005)."}, "notes": ["The bands, and so the gap, were made self-consistent with spin–orbit coupling, with no atom moved.", "The remaining notes are on the crystal's structure and ground state.", "The gap in r²SCAN is typically 20 to 30% too narrow, by our tests."], "values": {"r²SCAN_gap_without_the_coupling_eV": 2.03, "r²SCAN_gap_with_the_coupling_eV": 1.97, "valence_top_at": "Γ", "conduction_bottom_at": "Γ", "valence_spin_splitting_meV": 5, "valence_spin_splitting_coefficient_α_eV_Å": 0.32, "conduction_spin_splitting_meV": 0, "conduction_spin_splitting_coefficient_α_eV_Å": "under 0.05"}, "structure": {"cell": {"a": 13.064, "b": 3.915, "c": 7.059, "beta": 98.6}, "sites": [["Cd", "2a", 0, 0, 0], ["Cd", "2a", 0.2383, 0, 0.7205], ["Be", "2a", 0.4878, 0, 0.471], ["Be", "2a", 0.7481, 0, 0.2425], ["Se", "2a", 0.2039, 0, 0.0798], ["Se", "2a", 0.4415, 0, 0.7605], ["Se", "2a", 0.6611, 0, 0.4945], ["Se", "2a", 0.9221, 0, 0.3238]], "relaxed_in": "r²SCAN", "starting_structure": "a calculated one from the Alexandria database"}, "ground_state": {"method": "r²SCAN", "program": "dft", "energy_above_hull_meV_per_atom": 55, "magnetic_order": "none"}, "notes_on_the_results": {"notes": ["Without the coupling, neither edge is a threefold level that lies clear of the other bands, so no split-off energy is given.", "Spins at the valence edge: the band's two branches lie 5.3 meV apart. The edge lies 0.009 Å⁻¹ from Γ, where time reversal makes them meet, and under 1 meV higher than the band there. Near Γ they part by 2αk, with a linear coefficient α of 0.32 eV Å along [0 1 0] and next to nothing across it. The spins keep mostly to one axis, roughly along [3 0 1]. Their component along it makes up 99% of their squared length, with each direction of k weighted by its splitting squared. Rashba's pattern makes up 54% of the spins' squared length, with the same weights.", "Spins at the conduction edge: the band's two branches lie within 1 meV of each other. Near Γ they have no splitting that is linear in k, or one with a coefficient under 0.05 eV Å. The fit gives about 0.036, which is too small to be resolved here."]}, "run_times": {"this_property": ["r²SCAN+SOC single point with band energies (8 atoms, 60 k-points, with a search for the band edges over many further k-points): 28 s on 16 vCPUs (AMD EPYC)."]}}